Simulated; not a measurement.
{"material": "amorphous B₂Hf₂O₇ on GaN", "family": "amorphous insulators on GaN and silicon carbide", "design": {"channel": "GaN", "host": "Hf", "guest": "B", "share": 0.5, "nitrogen": 0}, "what": "one periodic stack of amorphous B₂Hf₂O₇ and GaN(0001), with two interfaces", "formula": "Ga120Hf22B22H18N120O86", "method": "Quenched from the melt with the learned potential PET-MAD, and partly relaxed in r²SCAN with the channel's inner planes held. The barriers use this stack's line-up, HSE06 edges for the channel, and dielectric-dependent PBE0 edges for the vibrating glass. The channel is two mirrored halves, whose backs are capped with hydrogen and face each other across a gap.", "check_against_measurements": {"summary": "Barriers for holes were compared with 18 photoemission values from three groups, mostly of simple oxides on GaN. A change of insulator within one group's values was 0.63 eV off, against 1.03 eV for predicting no change, but among the metal oxides alone it was hardly better than predicting no change. Barriers for electrons failed the same check (1.6 eV off, no better than no change), and oxynitrides, the interface's own dipole and the other properties are unchecked.", "properties": {"barrier for holes": {"bar": "missed, with an error in a change of 0.63 eV, where 0.5 was allowed and predicting no change gives 1.03", "least_change_taken_as_resolved": "0.65 eV"}}, "failed": {"barrier for electrons": "an error in a change of 1.63 eV, against a bar of 0.50 and 1.60 for predicting no change"}}, "known_limit": "Against 12 measured cases on GaN and SiC, ten of this method's conduction edges were within about 0.8 eV, as often high as low. MgO's was about 3 eV too low, and that of an oxide of Al and Ti 1.5 eV too high. So a change in the barrier for electrons between insulators was no better than predicting none.", "caveats": ["By our own rule, a cell is partly crystallised if its cations' strongest Bragg peak is over half a perfect crystal's. Glassy ones have 0.15 to 0.4 of it, and some lie between.", "The hybrid's gaps of these glasses can miss those of real films by about 2 eV either way. Silica's is 9.9 eV against a measured 8.9 (Afanas'ev and Stesmans, 2000), and MgO's barriers on GaN are 2.3 eV for holes and 0.1 for electrons, against a measured 1.2 and 2.8 (Supardan and colleagues, 2019)."], "against_photoemission": "This very pair wasn't compared. In the check's HfO₂ on GaN, the barrier for holes is 0.31 eV above the median of 2 series of measurements (whose values span 1.3 eV). This design may miss by another amount.", "quench_ps": 13.8, "partly_crystallised": false, "strongest_bragg_peak_of_the_cations": 0.189, "barriers_ev": {"electrons": 2.462, "holes": 1.708}, "r2scan_gap_at_one_k_point_ev": 1.805, "largest_force_left_ev_angstrom": 0.228, "structure_from_learned_potential": {"lattice_angstrom": [[9.567, 5.524, 0.0], [-9.567, 5.524, 0.0], [0.0, 0.0, 46.381]], "sites_fractional": [["Ga", 0.991, 0.4935, 0.6056], ["Ga", 0.1584, 0.8309, 0.6053], ["Ga", 0.9873, 0.994, 0.6067], ["Ga", 0.1667, 0.3417, 0.6059], ["Ga", 0.3301, 0.6656, 0.6026], ["Ga", 0.3304, 0.1682, 0.6049], ["Ga", 0.4949, 0.4959, 0.6052], ["Ga", 0.6611, 0.8342, 0.6027], ["Ga", 0.4936, 0.9988, 0.6035], ["Ga", 0.6629, 0.3306, 0.6067], ["Ga", 0.8358, 0.6688, 0.6069], ["Ga", 0.8335, 0.1607, 0.6034], ["N", 0.159, 0.6622, 0.5915], ["N", 0.3257, 0.9995, 0.5913], ["N", 0.1602, 0.167, 0.5941], ["N", 0.3338, 0.5002, 0.5898], ["N", 0.4938, 0.833, 0.5898], ["N", 0.4993, 0.3313, 0.5911], ["N", 0.6643, 0.665, 0.5933], ["N", 0.8284, 0.9967, 0.5889], ["N", 0.6657, 0.1655, 0.5918], ["N", 0.8259, 0.4971, 0.5916], ["N", 0.9955, 0.8353, 0.5907], ["N", 0.9973, 0.3302, 0.5906], ["Ga", 0.1649, 0.6659, 0.5493], ["Ga", 0.3316, 0.9997, 0.5491], ["Ga", 0.165, 0.1664, 0.5503], ["Ga", 0.3335, 0.4995, 0.5485], ["Ga", 0.4993, 0.8333, 0.5482], ["Ga", 0.5006, 0.3331, 0.5492], ["Ga", 0.667, 0.666, 0.5499], ["Ga", 0.8336, 1.0, 0.5481], ["Ga", 0.6671, 0.1673, 0.5493], ["Ga", 0.8322, 0.4996, 0.5497], ["Ga", 0.999, 0.8338, 0.5493], ["Ga", 0.0001, 0.3333, 0.549], ["N", 0.0, 0.5, 0.5351], ["N", 0.1667, 0.8333, 0.5351], ["N", 0.0, 0.0, 0.5351], ["N", 0.1667, 0.3333, 0.5351], ["N", 0.3333, 0.6667, 0.5351], ["N", 0.3333, 0.1667, 0.5351], ["N", 0.5, 0.5, 0.5351], ["N", 0.6667, 0.8333, 0.5351], ["N", 0.5, 0.0, 0.5351], ["N", 0.6667, 0.3333, 0.5351], ["N", 0.8333, 0.6667, 0.5351], ["N", 0.8333, 0.1667, 0.5351], ["Ga", 0.0, 0.5, 0.4929], ["Ga", 0.1667, 0.8333, 0.4929], ["Ga", 0.0, 0.0, 0.4929], ["Ga", 0.1667, 0.3333, 0.4929], ["Ga", 0.3333, 0.6667, 0.4929], ["Ga", 0.3333, 0.1667, 0.4929], ["Ga", 0.5, 0.5, 0.4929], ["Ga", 0.6667, 0.8333, 0.4929], ["Ga", 0.5, 0.0, 0.4929], ["Ga", 0.6667, 0.3333, 0.4929], ["Ga", 0.8333, 0.6667, 0.4929], ["Ga", 0.8333, 0.1667, 0.4929], ["N", 0.1667, 0.6667, 0.4791], ["N", 0.3333, 1.0, 0.4791], ["N", 0.1667, 0.1667, 0.4791], ["N", 0.3333, 0.5, 0.4791], ["N", 0.5, 0.8333, 0.4791], ["N", 0.5, 0.3333, 0.4791], ["N", 0.6667, 0.6667, 0.4791], ["N", 0.8333, 1.0, 0.4791], ["N", 0.6667, 0.1667, 0.4791], ["N", 0.8333, 0.5, 0.4791], ["N", 0.0, 0.8333, 0.4791], ["N", 1.0, 0.3333, 0.4791], ["Ga", 0.1667, 0.6667, 0.4369], ["Ga", 0.3333, 1.0, 0.4369], ["Ga", 0.1667, 0.1667, 0.4369], ["Ga", 0.3333, 0.5, 0.4369], ["Ga", 0.5, 0.8333, 0.4369], ["Ga", 0.5, 0.3333, 0.4369], ["Ga", 0.6667, 0.6667, 0.4369], ["Ga", 0.8333, 1.0, 0.4369], ["Ga", 0.6667, 0.1667, 0.4369], ["Ga", 0.8333, 0.5, 0.4369], ["Ga", 0.0, 0.8333, 0.4369], ["Ga", 1.0, 0.3333, 0.4369], ["N", 0.0, 0.5, 0.4231], ["N", 0.1667, 0.8333, 0.4231], ["N", 0.0, 0.0, 0.4231], ["N", 0.1667, 0.3333, 0.4231], ["N", 0.3333, 0.6667, 0.4231], ["N", 0.3333, 0.1667, 0.4231], ["N", 0.5, 0.5, 0.4231], ["N", 0.6667, 0.8333, 0.4231], ["N", 0.5, 0.0, 0.4231], ["N", 0.6667, 0.3333, 0.4231], ["N", 0.8333, 0.6667, 0.4231], ["N", 0.8333, 0.1667, 0.4231], ["Ga", 0.0, 0.5, 0.381], ["Ga", 0.1667, 0.8333, 0.381], ["Ga", 0.0, 0.0, 0.381], ["Ga", 0.1667, 0.3333, 0.381], ["Ga", 0.3333, 0.6667, 0.381], ["Ga", 0.3333, 0.1667, 0.381], ["Ga", 0.5, 0.5, 0.381], ["Ga", 0.6667, 0.8333, 0.381], ["Ga", 0.5, 0.0, 0.381], ["Ga", 0.6667, 0.3333, 0.381], ["Ga", 0.8333, 0.6667, 0.381], ["Ga", 0.8333, 0.1667, 0.381], ["N", 0.1667, 0.6667, 0.3671], ["N", 0.3333, 1.0, 0.3671], ["N", 0.1667, 0.1667, 0.3671], ["N", 0.3333, 0.5, 0.3671], ["N", 0.5, 0.8333, 0.3671], ["N", 0.5, 0.3333, 0.3671], ["N", 0.6667, 0.6667, 0.3671], ["N", 0.8333, 1.0, 0.3671], ["N", 0.6667, 0.1667, 0.3671], ["N", 0.8333, 0.5, 0.3671], ["N", 0.0, 0.8333, 0.3671], ["N", 1.0, 0.3333, 0.3671], ["H", 0.3333, 1.0, 0.3452], ["H", 0.1667, 0.1667, 0.3452], ["H", 0.3333, 0.5, 0.3452], ["H", 0.5, 0.8333, 0.3452], ["H", 0.6667, 0.6667, 0.3452], ["H", 0.6667, 0.1667, 0.3452], ["H", 0.8333, 0.5, 0.3452], ["H", 0.0, 0.8333, 0.3452], ["H", 1.0, 0.3333, 0.3452], ["Ga", 0.0032, 0.4941, 0.9989], ["Ga", 0.1616, 0.8221, 0.9988], ["Ga", 0.0031, 0.0046, 0.002], ["Ga", 0.1706, 0.3353, 0.0014], ["Ga", 0.3401, 0.6688, 0.0016], ["Ga", 0.3364, 0.1686, 0.0019], ["Ga", 0.5093, 0.4986, 0.9988], ["Ga", 0.6793, 0.8372, 0.0012], ["Ga", 0.5048, 0.999, 0.0059], ["Ga", 0.6636, 0.3254, 0.9986], ["Ga", 0.8352, 0.6645, 0.0023], ["Ga", 0.8432, 0.1758, 0.9994], ["N", 0.1668, 0.6628, 0.014], ["N", 0.3314, 0.9932, 0.0116], ["N", 0.1694, 0.1664, 0.0152], ["N", 0.3427, 0.502, 0.013], ["N", 0.5113, 0.8357, 0.0149], ["N", 0.503, 0.332, 0.015], ["N", 0.6701, 0.6666, 0.0145], ["N", 0.8387, 0.0077, 0.0144], ["N", 0.6713, 0.165, 0.0145], ["N", 0.8335, 0.4939, 0.0125], ["N", 0.0038, 0.8352, 0.0137], ["N", 0.0063, 0.3358, 0.0156], ["Ga", 0.1657, 0.6654, 0.0559], ["Ga", 0.3316, 0.9988, 0.0561], ["Ga", 0.1666, 0.167, 0.0567], ["Ga", 0.335, 0.4998, 0.0556], ["Ga", 0.5017, 0.8326, 0.057], ["Ga", 0.5011, 0.3341, 0.0562], ["Ga", 0.6663, 0.666, 0.0563], ["Ga", 0.8339, 0.0018, 0.0562], ["Ga", 0.6691, 0.1683, 0.0565], ["Ga", 0.8334, 0.4981, 0.0553], ["Ga", 0.0008, 0.8339, 0.0561], ["Ga", 0.0007, 0.3339, 0.0565], ["N", 0.0, 0.5, 0.0698], ["N", 0.1667, 0.8333, 0.0698], ["N", 0.0, 0.0, 0.0698], ["N", 0.1667, 0.3333, 0.0698], ["N", 0.3333, 0.6667, 0.0698], ["N", 0.3333, 0.1667, 0.0698], ["N", 0.5, 0.5, 0.0698], ["N", 0.6667, 0.8333, 0.0698], ["N", 0.5, 0.0, 0.0698], ["N", 0.6667, 0.3333, 0.0698], ["N", 0.8333, 0.6667, 0.0698], ["N", 0.8333, 0.1667, 0.0698], ["Ga", 0.0, 0.5, 0.112], ["Ga", 0.1667, 0.8333, 0.112], ["Ga", 0.0, 0.0, 0.112], ["Ga", 0.1667, 0.3333, 0.112], ["Ga", 0.3333, 0.6667, 0.112], ["Ga", 0.3333, 0.1667, 0.112], ["Ga", 0.5, 0.5, 0.112], ["Ga", 0.6667, 0.8333, 0.112], ["Ga", 0.5, 0.0, 0.112], ["Ga", 0.6667, 0.3333, 0.112], ["Ga", 0.8333, 0.6667, 0.112], ["Ga", 0.8333, 0.1667, 0.112], ["N", 0.1667, 0.6667, 0.1258], ["N", 0.3333, 1.0, 0.1258], ["N", 0.1667, 0.1667, 0.1258], ["N", 0.3333, 0.5, 0.1258], ["N", 0.5, 0.8333, 0.1258], ["N", 0.5, 0.3333, 0.1258], ["N", 0.6667, 0.6667, 0.1258], ["N", 0.8333, 1.0, 0.1258], ["N", 0.6667, 0.1667, 0.1258], ["N", 0.8333, 0.5, 0.1258], ["N", 0.0, 0.8333, 0.1258], ["N", 1.0, 0.3333, 0.1258], ["Ga", 0.1667, 0.6667, 0.168], ["Ga", 0.3333, 1.0, 0.168], ["Ga", 0.1667, 0.1667, 0.168], ["Ga", 0.3333, 0.5, 0.168], ["Ga", 0.5, 0.8333, 0.168], ["Ga", 0.5, 0.3333, 0.168], ["Ga", 0.6667, 0.6667, 0.168], ["Ga", 0.8333, 1.0, 0.168], ["Ga", 0.6667, 0.1667, 0.168], ["Ga", 0.8333, 0.5, 0.168], ["Ga", 0.0, 0.8333, 0.168], ["Ga", 1.0, 0.3333, 0.168], ["N", 0.0, 0.5, 0.1818], ["N", 0.1667, 0.8333, 0.1818], ["N", 0.0, 0.0, 0.1818], ["N", 0.1667, 0.3333, 0.1818], ["N", 0.3333, 0.6667, 0.1818], ["N", 0.3333, 0.1667, 0.1818], ["N", 0.5, 0.5, 0.1818], ["N", 0.6667, 0.8333, 0.1818], ["N", 0.5, 0.0, 0.1818], ["N", 0.6667, 0.3333, 0.1818], ["N", 0.8333, 0.6667, 0.1818], ["N", 0.8333, 0.1667, 0.1818], ["Ga", 0.0, 0.5, 0.224], ["Ga", 0.1667, 0.8333, 0.224], ["Ga", 0.0, 0.0, 0.224], ["Ga", 0.1667, 0.3333, 0.224], ["Ga", 0.3333, 0.6667, 0.224], ["Ga", 0.3333, 0.1667, 0.224], ["Ga", 0.5, 0.5, 0.224], ["Ga", 0.6667, 0.8333, 0.224], ["Ga", 0.5, 0.0, 0.224], ["Ga", 0.6667, 0.3333, 0.224], ["Ga", 0.8333, 0.6667, 0.224], ["Ga", 0.8333, 0.1667, 0.224], ["N", 0.1667, 0.6667, 0.2378], ["N", 0.3333, 1.0, 0.2378], ["N", 0.1667, 0.1667, 0.2378], ["N", 0.3333, 0.5, 0.2378], ["N", 0.5, 0.8333, 0.2378], ["N", 0.5, 0.3333, 0.2378], ["N", 0.6667, 0.6667, 0.2378], ["N", 0.8333, 1.0, 0.2378], ["N", 0.6667, 0.1667, 0.2378], ["N", 0.8333, 0.5, 0.2378], ["N", 0.0, 0.8333, 0.2378], ["N", 1.0, 0.3333, 0.2378], ["H", 0.3333, 1.0, 0.2598], ["H", 0.1667, 0.1667, 0.2598], ["H", 0.3333, 0.5, 0.2598], ["H", 0.5, 0.8333, 0.2598], ["H", 0.6667, 0.6667, 0.2598], ["H", 0.6667, 0.1667, 0.2598], ["H", 0.8333, 0.5, 0.2598], ["H", 0.0, 0.8333, 0.2598], ["H", 1.0, 0.3333, 0.2598], ["O", 0.4907, 0.1871, 0.7196], ["Hf", 0.3333, 0.9901, 0.7328], ["O", 0.5268, 0.7537, 0.7509], ["O", 0.6418, 0.2713, 0.8702], ["Hf", 0.6934, 0.4679, 0.8636], ["O", 0.7679, 0.9513, 0.6844], ["O", 0.1051, 0.6179, 0.8977], ["O", 0.9296, 0.8966, 0.7089], ["O", 0.182, 0.4035, 0.6437], ["O", 0.1828, 0.8188, 0.7582], ["O", 0.9223, 0.1536, 0.8006], ["Hf", 0.8118, 0.28, 0.6651], ["O", 0.3243, 0.1855, 0.9629], ["Hf", 0.1823, 0.1974, 0.938], ["Hf", 0.0321, 0.5501, 0.7088], ["O", 0.1101, 0.7616, 0.9579], ["Hf", 0.8069, 0.5011, 0.784], ["B", 0.2428, 0.5337, 0.654], ["O", 0.3496, 0.3837, 0.9173], ["O", 0.3458, 0.8744, 0.9107], ["O", 0.4544, 0.5026, 0.7858], ["B", 0.6897, 0.7408, 0.8103], ["B", 0.57, 0.9015, 0.7483], ["Hf", 0.5365, 0.9054, 0.6718], ["O", 0.362, 0.7286, 0.9653], ["O", 0.6719, 0.089, 0.7988], ["Hf", 0.437, 0.3276, 0.7328], ["O", 0.1583, 0.3224, 0.9626], ["Hf", 0.8352, 0.178, 0.7657], ["O", 0.3613, 0.2033, 0.6453], ["O", 0.37, 0.9484, 0.693], ["O", 0.0234, 0.2977, 0.7455], ["O", 0.1889, 0.4002, 0.795], ["O", 0.8598, 0.6778, 0.9623], ["Hf", 0.2824, 0.9224, 0.8754], ["B", 0.9765, 0.7026, 0.9471], ["O", 0.351, 0.168, 0.9078], ["O", 0.938, 0.6669, 0.9186], ["O", 0.9484, 0.439, 0.6431], ["O", 0.4678, 0.9323, 0.7477], ["O", 0.3426, 0.1665, 0.7631], ["B", 0.0564, 0.0161, 0.7133], ["O", 0.3358, 0.6594, 0.6424], ["O", 0.8552, 0.8702, 0.9216], ["O", 0.7079, 0.9965, 0.7459], ["O", 0.0167, 0.6753, 0.6839], ["Hf", 0.0828, 0.2529, 0.8294], ["O", 0.8733, 0.6651, 0.6451], ["O", 0.7665, 0.4897, 0.8241], ["O", 0.6471, 0.2907, 0.6479], ["B", 0.8633, 0.9179, 0.9491], ["O", 0.6143, 0.4503, 0.7617], ["O", 0.8227, 0.3454, 0.7723], ["Hf", 0.3169, 0.2706, 0.8742], ["B", 0.3063, 0.6372, 0.7031], ["O", 0.9704, 0.0511, 0.8451], ["B", 0.0042, 0.7207, 0.6564], ["O", 0.7354, 0.8795, 0.8664], ["O", 0.8909, 0.5071, 0.8785], ["O", 0.0924, 0.8871, 0.8786], ["O", 0.1046, 0.4755, 0.8328], ["O", 0.4783, 0.5472, 0.73], ["O", 0.2589, 0.786, 0.8467], ["Hf", 0.321, 0.5319, 0.7614], ["O", 0.4372, 0.7336, 0.6972], ["O", 0.9926, 0.0149, 0.9609], ["O", 0.1776, 0.9527, 0.8129], ["B", 0.054, 0.7077, 0.7628], ["O", 0.7564, 0.6867, 0.8811], ["O", 0.9186, 0.9626, 0.6439], ["O", 0.4194, 0.9843, 0.8003], ["B", 0.18, 0.5081, 0.8086], ["Hf", 0.3418, 0.1359, 0.806], ["B", 0.7988, 0.8721, 0.7029], ["Hf", 0.2299, 0.8102, 0.8064], ["O", 0.6629, 0.8838, 0.6411], ["O", 0.6082, 0.2586, 0.9623], ["O", 0.1276, 0.8144, 0.6438], ["O", 0.0129, 0.6724, 0.7914], ["O", 0.6573, 0.6708, 0.8367], ["O", 0.8643, 0.2206, 0.9613], ["Hf", 0.2503, 0.6999, 0.9314], ["Hf", 0.7646, 0.0413, 0.8343], ["O", 0.2505, 0.3372, 0.7389], ["O", 0.6598, 0.4619, 0.9122], ["O", 0.4932, 0.419, 0.8638], ["O", 0.2811, 0.5545, 0.913], ["O", 0.2554, 0.6324, 0.7934], ["Hf", 0.7005, 0.6468, 0.9275], ["B", 0.8106, 0.9823, 0.6528], ["O", 0.4667, 0.9915, 0.6428], ["O", 0.5215, 0.6287, 0.9163], ["O", 0.4113, 0.108, 0.8547], ["O", 0.2551, 0.2236, 0.8309], ["B", 0.5688, 0.6898, 0.7295], ["O", 0.905, 0.2377, 0.8547], ["Hf", 0.4765, 0.1441, 0.6748], ["O", 0.0488, 0.1364, 0.7174], ["B", 0.5552, 0.1001, 0.8011], ["O", 0.5619, 0.4945, 0.9609], ["O", 0.1754, 0.0137, 0.7164], ["O", 0.8378, 0.1306, 0.6447], ["B", 0.5846, 0.5384, 0.7781], ["O", 0.2059, 0.5457, 0.6836], ["O", 0.5971, 0.049, 0.8533], ["B", 0.7049, 0.7457, 0.8618], ["Hf", 0.507, 0.3107, 0.9358], ["O", 0.556, 0.2222, 0.8049], ["O", 0.7137, 0.8691, 0.808], ["O", 0.8787, 0.3659, 0.7032], ["B", 0.3855, 0.5262, 0.9155], ["O", 0.1776, 0.3453, 0.8691], ["O", 0.4354, 0.3257, 0.6874], ["O", 0.7384, 0.8407, 0.9634], ["O", 0.9731, 0.3347, 0.9175], ["B", 0.9512, 0.3408, 0.9465], ["B", 0.1067, 0.2544, 0.7336], ["B", 0.9764, 0.603, 0.8975], ["O", 0.4684, 0.4602, 0.6444], ["O", 0.2393, 0.6113, 0.7299], ["B", 0.419, 0.3393, 0.6581], ["O", 0.6907, 0.7532, 0.7153], ["B", 0.5583, 0.1459, 0.8585], ["Hf", 0.9547, 0.9472, 0.8811], ["O", 0.6387, 0.1051, 0.6852], ["Hf", 0.0331, 0.4058, 0.8784], ["O", 0.0812, 0.1191, 0.9015], ["O", 0.0128, 0.4757, 0.9591], ["O", 0.9619, 0.6114, 0.7438], ["O", 0.7011, 0.659, 0.7875]]}, "structure_after_r2scan": {"lattice_angstrom": [[9.567, 5.524, 0.0], [-9.567, 5.524, 0.0], [0.0, 0.0, 46.381]], "sites_fractional": [["Ga", 0.993, 0.4937, 0.6048], ["Ga", 0.1593, 0.8287, 0.6059], ["Ga", 0.9921, 0.9976, 0.6061], ["Ga", 0.1676, 0.3416, 0.6061], ["Ga", 0.3303, 0.6641, 0.6026], ["Ga", 0.3324, 0.17, 0.605], ["Ga", 0.4965, 0.497, 0.6048], ["Ga", 0.6646, 0.8344, 0.6026], ["Ga", 0.4939, 0.9987, 0.6039], ["Ga", 0.6643, 0.3319, 0.6065], ["Ga", 0.8379, 0.6683, 0.6075], ["Ga", 0.8339, 0.1623, 0.6027], ["N", 0.1608, 0.6624, 0.5911], ["N", 0.3263, 0.9994, 0.5919], ["N", 0.1633, 0.1689, 0.5936], ["N", 0.3343, 0.4994, 0.5896], ["N", 0.4962, 0.8331, 0.5904], ["N", 0.5007, 0.3321, 0.5909], ["N", 0.667, 0.6655, 0.5931], ["N", 0.8306, 0.9979, 0.5888], ["N", 0.6653, 0.1655, 0.5917], ["N", 0.8277, 0.498, 0.5915], ["N", 0.9975, 0.8358, 0.5911], ["N", 0.9989, 0.3301, 0.5903], ["Ga", 0.1652, 0.666, 0.5492], ["Ga", 0.3315, 0.9996, 0.5494], ["Ga", 0.1656, 0.1671, 0.5502], ["Ga", 0.3333, 0.4993, 0.5485], ["Ga", 0.4995, 0.8334, 0.5485], ["Ga", 0.5008, 0.3333, 0.5491], ["Ga", 0.6675, 0.666, 0.5499], ["Ga", 0.8338, 0.0001, 0.548], ["Ga", 0.6668, 0.1673, 0.5493], ["Ga", 0.8322, 0.4998, 0.5496], ["Ga", 0.9993, 0.8337, 0.5495], ["Ga", 0.0006, 0.3334, 0.5488], ["N", 0.0, 0.5, 0.5351], ["N", 0.1667, 0.8333, 0.5351], ["N", 0.0, 0.0, 0.5351], ["N", 0.1667, 0.3333, 0.5351], ["N", 0.3333, 0.6667, 0.5351], ["N", 0.3333, 0.1667, 0.5351], ["N", 0.5, 0.5, 0.5351], ["N", 0.6667, 0.8333, 0.5351], ["N", 0.5, 0.0, 0.5351], ["N", 0.6667, 0.3333, 0.5351], ["N", 0.8333, 0.6667, 0.5351], ["N", 0.8333, 0.1667, 0.5351], ["Ga", 0.0, 0.5, 0.4929], ["Ga", 0.1667, 0.8333, 0.4929], ["Ga", 0.0, 0.0, 0.4929], ["Ga", 0.1667, 0.3333, 0.4929], ["Ga", 0.3333, 0.6667, 0.4929], ["Ga", 0.3333, 0.1667, 0.4929], ["Ga", 0.5, 0.5, 0.4929], ["Ga", 0.6667, 0.8333, 0.4929], ["Ga", 0.5, 0.0, 0.4929], ["Ga", 0.6667, 0.3333, 0.4929], ["Ga", 0.8333, 0.6667, 0.4929], ["Ga", 0.8333, 0.1667, 0.4929], ["N", 0.1667, 0.6667, 0.4791], ["N", 0.3333, 1.0, 0.4791], ["N", 0.1667, 0.1667, 0.4791], ["N", 0.3333, 0.5, 0.4791], ["N", 0.5, 0.8333, 0.4791], ["N", 0.5, 0.3333, 0.4791], ["N", 0.6667, 0.6667, 0.4791], ["N", 0.8333, 1.0, 0.4791], ["N", 0.6667, 0.1667, 0.4791], ["N", 0.8333, 0.5, 0.4791], ["N", 0.0, 0.8333, 0.4791], ["N", 1.0, 0.3333, 0.4791], ["Ga", 0.1667, 0.6667, 0.4369], ["Ga", 0.3333, 1.0, 0.4369], ["Ga", 0.1667, 0.1667, 0.4369], ["Ga", 0.3333, 0.5, 0.4369], ["Ga", 0.5, 0.8333, 0.4369], ["Ga", 0.5, 0.3333, 0.4369], ["Ga", 0.6667, 0.6667, 0.4369], ["Ga", 0.8333, 1.0, 0.4369], ["Ga", 0.6667, 0.1667, 0.4369], ["Ga", 0.8333, 0.5, 0.4369], ["Ga", 0.0, 0.8333, 0.4369], ["Ga", 1.0, 0.3333, 0.4369], ["N", 0.0, 0.5, 0.4231], ["N", 0.1667, 0.8333, 0.4231], ["N", 0.0, 0.0, 0.4231], ["N", 0.1667, 0.3333, 0.4231], ["N", 0.3333, 0.6667, 0.4231], ["N", 0.3333, 0.1667, 0.4231], ["N", 0.5, 0.5, 0.4231], ["N", 0.6667, 0.8333, 0.4231], ["N", 0.5, 0.0, 0.4231], ["N", 0.6667, 0.3333, 0.4231], ["N", 0.8333, 0.6667, 0.4231], ["N", 0.8333, 0.1667, 0.4231], ["Ga", 0.0, 0.5, 0.381], ["Ga", 0.1667, 0.8333, 0.381], ["Ga", 0.0, 0.0, 0.381], ["Ga", 0.1667, 0.3333, 0.381], ["Ga", 0.3333, 0.6667, 0.381], ["Ga", 0.3333, 0.1667, 0.381], ["Ga", 0.5, 0.5, 0.381], ["Ga", 0.6667, 0.8333, 0.381], ["Ga", 0.5, 0.0, 0.381], ["Ga", 0.6667, 0.3333, 0.381], ["Ga", 0.8333, 0.6667, 0.381], ["Ga", 0.8333, 0.1667, 0.381], ["N", 0.1667, 0.6667, 0.3671], ["N", 0.3333, 1.0, 0.3671], ["N", 0.1667, 0.1667, 0.3671], ["N", 0.3333, 0.5, 0.3671], ["N", 0.5, 0.8333, 0.3671], ["N", 0.5, 0.3333, 0.3671], ["N", 0.6667, 0.6667, 0.3671], ["N", 0.8333, 1.0, 0.3671], ["N", 0.6667, 0.1667, 0.3671], ["N", 0.8333, 0.5, 0.3671], ["N", 0.0, 0.8333, 0.3671], ["N", 1.0, 0.3333, 0.3671], ["H", 0.3333, 1.0, 0.3452], ["H", 0.1667, 0.1667, 0.3452], ["H", 0.3333, 0.5, 0.3452], ["H", 0.5, 0.8333, 0.3452], ["H", 0.6667, 0.6667, 0.3452], ["H", 0.6667, 0.1667, 0.3452], ["H", 0.8333, 0.5, 0.3452], ["H", 0.0, 0.8333, 0.3452], ["H", 1.0, 0.3333, 0.3452], ["Ga", 0.9979, 0.493, 0.999], ["Ga", 0.1633, 0.8268, 0.9994], ["Ga", 0.0034, 0.0067, 0.0019], ["Ga", 0.1677, 0.3383, 0.0013], ["Ga", 0.3413, 0.6805, 0.0013], ["Ga", 0.3357, 0.171, 0.0009], ["Ga", 0.5089, 0.5024, 0.9983], ["Ga", 0.6816, 0.8384, 0.0014], ["Ga", 0.4898, 0.9823, 1.0], ["Ga", 0.6604, 0.3231, 0.9981], ["Ga", 0.8348, 0.6644, 0.0022], ["Ga", 0.8378, 0.1754, 0.9982], ["N", 0.1645, 0.6631, 0.0136], ["N", 0.3297, 0.9974, 0.0122], ["N", 0.1698, 0.1701, 0.0147], ["N", 0.3413, 0.5084, 0.0116], ["N", 0.5144, 0.8337, 0.0156], ["N", 0.5017, 0.335, 0.0142], ["N", 0.671, 0.6674, 0.0143], ["N", 0.8395, 0.01, 0.0142], ["N", 0.6606, 0.1563, 0.0123], ["N", 0.8301, 0.4933, 0.0128], ["N", 0.0025, 0.8362, 0.0137], ["N", 0.0014, 0.3345, 0.0154], ["Ga", 0.1653, 0.6653, 0.0559], ["Ga", 0.3329, 0.9999, 0.0556], ["Ga", 0.1671, 0.1673, 0.0564], ["Ga", 0.3351, 0.5013, 0.0552], ["Ga", 0.5026, 0.8341, 0.057], ["Ga", 0.501, 0.3342, 0.0558], ["Ga", 0.6665, 0.6664, 0.0562], ["Ga", 0.834, 0.0025, 0.056], ["Ga", 0.6662, 0.1653, 0.055], ["Ga", 0.8326, 0.4979, 0.0554], ["Ga", 0.0007, 0.8342, 0.0561], ["Ga", 0.9996, 0.3333, 0.0564], ["N", 0.0, 0.5, 0.0698], ["N", 0.1667, 0.8333, 0.0698], ["N", 0.0, 0.0, 0.0698], ["N", 0.1667, 0.3333, 0.0698], ["N", 0.3333, 0.6667, 0.0698], ["N", 0.3333, 0.1667, 0.0698], ["N", 0.5, 0.5, 0.0698], ["N", 0.6667, 0.8333, 0.0698], ["N", 0.5, 0.0, 0.0698], ["N", 0.6667, 0.3333, 0.0698], ["N", 0.8333, 0.6667, 0.0698], ["N", 0.8333, 0.1667, 0.0698], ["Ga", 0.0, 0.5, 0.112], ["Ga", 0.1667, 0.8333, 0.112], ["Ga", 0.0, 0.0, 0.112], ["Ga", 0.1667, 0.3333, 0.112], ["Ga", 0.3333, 0.6667, 0.112], ["Ga", 0.3333, 0.1667, 0.112], ["Ga", 0.5, 0.5, 0.112], ["Ga", 0.6667, 0.8333, 0.112], ["Ga", 0.5, 0.0, 0.112], ["Ga", 0.6667, 0.3333, 0.112], ["Ga", 0.8333, 0.6667, 0.112], ["Ga", 0.8333, 0.1667, 0.112], ["N", 0.1667, 0.6667, 0.1258], ["N", 0.3333, 1.0, 0.1258], ["N", 0.1667, 0.1667, 0.1258], ["N", 0.3333, 0.5, 0.1258], ["N", 0.5, 0.8333, 0.1258], ["N", 0.5, 0.3333, 0.1258], ["N", 0.6667, 0.6667, 0.1258], ["N", 0.8333, 1.0, 0.1258], ["N", 0.6667, 0.1667, 0.1258], ["N", 0.8333, 0.5, 0.1258], ["N", 0.0, 0.8333, 0.1258], ["N", 1.0, 0.3333, 0.1258], ["Ga", 0.1667, 0.6667, 0.168], ["Ga", 0.3333, 1.0, 0.168], ["Ga", 0.1667, 0.1667, 0.168], ["Ga", 0.3333, 0.5, 0.168], ["Ga", 0.5, 0.8333, 0.168], ["Ga", 0.5, 0.3333, 0.168], ["Ga", 0.6667, 0.6667, 0.168], ["Ga", 0.8333, 1.0, 0.168], ["Ga", 0.6667, 0.1667, 0.168], ["Ga", 0.8333, 0.5, 0.168], ["Ga", 0.0, 0.8333, 0.168], ["Ga", 1.0, 0.3333, 0.168], ["N", 0.0, 0.5, 0.1818], ["N", 0.1667, 0.8333, 0.1818], ["N", 0.0, 0.0, 0.1818], ["N", 0.1667, 0.3333, 0.1818], ["N", 0.3333, 0.6667, 0.1818], ["N", 0.3333, 0.1667, 0.1818], ["N", 0.5, 0.5, 0.1818], ["N", 0.6667, 0.8333, 0.1818], ["N", 0.5, 0.0, 0.1818], ["N", 0.6667, 0.3333, 0.1818], ["N", 0.8333, 0.6667, 0.1818], ["N", 0.8333, 0.1667, 0.1818], ["Ga", 0.0, 0.5, 0.224], ["Ga", 0.1667, 0.8333, 0.224], ["Ga", 0.0, 0.0, 0.224], ["Ga", 0.1667, 0.3333, 0.224], ["Ga", 0.3333, 0.6667, 0.224], ["Ga", 0.3333, 0.1667, 0.224], ["Ga", 0.5, 0.5, 0.224], ["Ga", 0.6667, 0.8333, 0.224], ["Ga", 0.5, 0.0, 0.224], ["Ga", 0.6667, 0.3333, 0.224], ["Ga", 0.8333, 0.6667, 0.224], ["Ga", 0.8333, 0.1667, 0.224], ["N", 0.1667, 0.6667, 0.2378], ["N", 0.3333, 1.0, 0.2378], ["N", 0.1667, 0.1667, 0.2378], ["N", 0.3333, 0.5, 0.2378], ["N", 0.5, 0.8333, 0.2378], ["N", 0.5, 0.3333, 0.2378], ["N", 0.6667, 0.6667, 0.2378], ["N", 0.8333, 1.0, 0.2378], ["N", 0.6667, 0.1667, 0.2378], ["N", 0.8333, 0.5, 0.2378], ["N", 0.0, 0.8333, 0.2378], ["N", 1.0, 0.3333, 0.2378], ["H", 0.3333, 1.0, 0.2598], ["H", 0.1667, 0.1667, 0.2598], ["H", 0.3333, 0.5, 0.2598], ["H", 0.5, 0.8333, 0.2598], ["H", 0.6667, 0.6667, 0.2598], ["H", 0.6667, 0.1667, 0.2598], ["H", 0.8333, 0.5, 0.2598], ["H", 0.0, 0.8333, 0.2598], ["H", 1.0, 0.3333, 0.2598], ["O", 0.498, 0.2096, 0.7209], ["Hf", 0.3337, 0.0167, 0.7351], ["O", 0.5362, 0.7796, 0.7492], ["O", 0.6599, 0.2933, 0.8694], ["Hf", 0.7041, 0.4885, 0.863], ["O", 0.7888, 0.9791, 0.6844], ["O", 0.1194, 0.6365, 0.902], ["O", 0.9382, 0.9363, 0.7158], ["O", 0.1806, 0.3968, 0.6445], ["O", 0.1843, 0.8413, 0.7588], ["O", 0.94, 0.1851, 0.7979], ["Hf", 0.8108, 0.2855, 0.6651], ["O", 0.3252, 0.1933, 0.9616], ["Hf", 0.1791, 0.2075, 0.9382], ["Hf", 0.0348, 0.5426, 0.7123], ["O", 0.1082, 0.7717, 0.9582], ["Hf", 0.8142, 0.5157, 0.7833], ["B", 0.2426, 0.5284, 0.6546], ["O", 0.3474, 0.4044, 0.9187], ["O", 0.3582, 0.9062, 0.9105], ["O", 0.4749, 0.5393, 0.7844], ["B", 0.7133, 0.764, 0.8082], ["B", 0.5761, 0.927, 0.7461], ["Hf", 0.5614, 0.92, 0.6701], ["O", 0.372, 0.8241, 0.9715], ["O", 0.6809, 0.1011, 0.7949], ["Hf", 0.4411, 0.3475, 0.7332], ["O", 0.1496, 0.3264, 0.9626], ["Hf", 0.8498, 0.2003, 0.7623], ["O", 0.3632, 0.2096, 0.6452], ["O", 0.3375, 0.9758, 0.6946], ["O", 0.052, 0.3756, 0.7458], ["O", 0.2092, 0.4322, 0.7959], ["O", 0.8569, 0.6822, 0.962], ["Hf", 0.2936, 0.9634, 0.8763], ["B", 0.975, 0.7114, 0.9472], ["O", 0.3533, 0.1893, 0.9047], ["O", 0.9443, 0.6872, 0.9182], ["O", 0.9474, 0.4359, 0.642], ["O", 0.4722, 0.9548, 0.7453], ["O", 0.36, 0.203, 0.7661], ["B", 0.0558, 0.0566, 0.7241], ["O", 0.3324, 0.6513, 0.6418], ["O", 0.8575, 0.8886, 0.9206], ["O", 0.7142, 0.0203, 0.7425], ["O", 0.015, 0.6571, 0.6845], ["Hf", 0.0926, 0.2816, 0.8283], ["O", 0.8749, 0.6638, 0.6458], ["O", 0.7739, 0.5046, 0.8237], ["O", 0.648, 0.2956, 0.6473], ["B", 0.8644, 0.9275, 0.9486], ["O", 0.625, 0.4721, 0.7605], ["O", 0.8218, 0.3571, 0.77], ["Hf", 0.3222, 0.3114, 0.8746], ["B", 0.3113, 0.655, 0.7017], ["O", 0.9807, 0.0775, 0.8436], ["B", 0.0048, 0.7078, 0.6572], ["O", 0.7449, 0.8992, 0.8642], ["O", 0.9128, 0.542, 0.8772], ["O", 0.0994, 0.9186, 0.8788], ["O", 0.1046, 0.4993, 0.8314], ["O", 0.4878, 0.5714, 0.7289], ["O", 0.2648, 0.8207, 0.8485], ["Hf", 0.3359, 0.5662, 0.7614], ["O", 0.4378, 0.7574, 0.6944], ["O", 0.9943, 0.0205, 0.9607], ["O", 0.1899, 0.9843, 0.8126], ["B", 0.0605, 0.7251, 0.764], ["O", 0.7599, 0.7032, 0.8803], ["O", 0.9388, 0.9852, 0.644], ["O", 0.4278, 0.0044, 0.7988], ["B", 0.1899, 0.5363, 0.8086], ["Hf", 0.36, 0.1651, 0.8081], ["B", 0.8105, 0.9022, 0.7052], ["Hf", 0.2357, 0.8363, 0.8076], ["O", 0.6787, 0.882, 0.6415], ["O", 0.6127, 0.2764, 0.9606], ["O", 0.1291, 0.7962, 0.6442], ["O", 0.0203, 0.6918, 0.7927], ["O", 0.675, 0.6939, 0.8345], ["O", 0.8587, 0.2189, 0.9598], ["Hf", 0.2661, 0.7448, 0.9342], ["Hf", 0.7764, 0.0602, 0.8309], ["O", 0.2596, 0.3676, 0.7401], ["O", 0.6656, 0.4777, 0.9116], ["O", 0.505, 0.4417, 0.8627], ["O", 0.3095, 0.5932, 0.9321], ["O", 0.265, 0.6616, 0.7936], ["Hf", 0.7055, 0.6635, 0.9264], ["B", 0.8261, 0.996, 0.6526], ["O", 0.471, 0.9895, 0.6435], ["O", 0.5276, 0.6438, 0.9139], ["O", 0.4323, 0.1306, 0.8525], ["O", 0.2634, 0.2503, 0.8326], ["B", 0.5793, 0.7127, 0.729], ["O", 0.9098, 0.2573, 0.852], ["Hf", 0.4737, 0.1531, 0.6765], ["O", 0.0266, 0.1615, 0.7346], ["B", 0.5668, 0.1174, 0.799], ["O", 0.5571, 0.5074, 0.9595], ["O", 0.184, 0.0755, 0.7239], ["O", 0.8309, 0.1327, 0.6438], ["B", 0.6018, 0.5645, 0.7767], ["O", 0.2126, 0.5462, 0.6844], ["O", 0.6165, 0.0731, 0.8504], ["B", 0.7159, 0.7656, 0.8601], ["Hf", 0.5097, 0.3272, 0.9349], ["O", 0.5738, 0.2417, 0.8037], ["O", 0.7402, 0.893, 0.805], ["O", 0.8796, 0.3605, 0.7038], ["B", 0.3952, 0.5493, 0.9219], ["O", 0.1836, 0.384, 0.8692], ["O", 0.4313, 0.3338, 0.6874], ["O", 0.7387, 0.8469, 0.9627], ["O", 0.9617, 0.3472, 0.9164], ["B", 0.9383, 0.3447, 0.9458], ["B", 0.1169, 0.302, 0.7394], ["B", 0.9932, 0.6269, 0.8986], ["O", 0.471, 0.4661, 0.6438], ["O", 0.2544, 0.6398, 0.7291], ["B", 0.4189, 0.3459, 0.6579], ["O", 0.6979, 0.7766, 0.7137], ["B", 0.5779, 0.1688, 0.8568], ["Hf", 0.9609, 0.9768, 0.8803], ["O", 0.6329, 0.1114, 0.6861], ["Hf", 0.0196, 0.4184, 0.8771], ["O", 0.0833, 0.1495, 0.9007], ["O", 0.992, 0.4753, 0.9595], ["O", 0.9705, 0.6239, 0.7452], ["O", 0.724, 0.6815, 0.7857]]}, "definitions": "The barrier for holes is the channel's valence edge less the insulator's, and that for electrons is the insulator's conduction edge less the channel's. By our own rule, the glass's valence edge passes over one filled level for every 20 anions, which in oxides usually puts it 0.2 to 0.7 eV under the highest, and with nitrogen can put it further. Its conduction edge passes over up to as many empty levels that are spread over fewer than ten atoms.", "run_times": ["r²SCAN and HSE06 on the channel's crystal (4 atoms): 11 s on 16 vCPUs (Intel Xeon).", "melt, quench and vibrations of the glass with PET-MAD, 6 runs (110 atoms): 899 to 1,088 s each on 4 vCPUs (Intel Xeon).", "r²SCAN relaxation of the glass in the DFT code, 6 runs (110 atoms): 247 to 1,365 s each on 16 vCPUs (AMD EPYC, Intel Xeon).", "levels of the glass in the DFT code, once with HSE06 and twice with dielectric-dependent PBE0, 6 runs (110 atoms): 320 to 625 s each on 16 vCPUs (AMD EPYC, Intel Xeon).", "melt and quench of the insulator on the channel with PET-MAD, 10 runs (298 atoms): 925 to 2,507 s each on 16 vCPUs (AMD EPYC, Intel Xeon).", "r²SCAN relaxation of the stack in the DFT code, 10 runs (388 atoms): 523 to 1,309 s each on 16 vCPUs (AMD EPYC, Intel Xeon)."]}